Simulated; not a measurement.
{"formula": "MnCrF5", "space_group": "C2/c", "property": "phonon spectrum", "method": {"name": "harmonic phonons by finite displacements in r²SCAN+U", "program": "The DFT code for the forces and phonopy 4.13 for the interpolation, with our own scripts for the force constants and sums", "known_error": "In our tests of r²SCAN on magnetic insulators, mostly with a U, the highest optical frequency at Γ, without any longitudinal shift, was typically 1% from the measured one and at worst 35% (17 crystals), and the entropy, which lacks the spins' part, up to 22% too low (4)."}, "notes": ["The force constants are from frozen waves at 6 distinct wavevectors, on a superlattice that is at least 10 Å across.", "The LO–TO splitting is from Born charges and ε∞ found by perturbation theory with PBEsol+U, on the crystal as relaxed in PBEsol+U, with a U of 2.8 eV on Cr and 3.9 eV on Mn, so the longitudinal modes and the highest frequency are less sure than the rest.", "The optical frequencies at Γ are without the shift of the longitudinal modes.", "The sums over the modes are given whether or not the crystal survives to each temperature, and leave out anharmonicity, thermal expansion and the spins' part.", "An instability between the calculated wavevectors could be missed, as could a weak one to a uniform strain.", "The Debye temperature is that of a Debye spectrum with the same mean frequency, and can lie far from the usual one, which rests on the sound waves.", "The dispersion's lines are in the reciprocal axes of the conventional cell, and run from Γ up to the wave that doubles the primitive cell. A point with * is interpolated, which is least sure for the lowest branches, and can make a real mode imaginary. At ζ = 0 the longitudinal modes have their shift for that direction.", "Wavevectors q are in the reciprocal axes of the conventional cell.", "The remaining notes are on the crystal's structure and ground state.", "In our tests on five chlorides and bromides, the gap in r²SCAN with a U was up to 1.5 eV too narrow. We have tested no fluoride, whose gap may be several eV too narrow.", "r²SCAN+U can choose the wrong magnetic order, or give one to a crystal that really has none."], "caution": "Some of these results are doubtful; see the notes after them.", "values": {"has_imaginary_modes": null, "highest_frequency_cm-1": 691, "optical_frequencies_at_gamma_cm-1": [42, 56, 85, 102, 129, 144, 151, 155, 158, 169, 179, 181, 181, 212, 220, 232, 233, 235, 237, 245, 252, 256, 265, 285, 308, 311, 330, 360, 454, 481, 491, 498, 509, 534, 556, 563, 580, 592, 626], "highest_longitudinal_frequency_at_gamma_cm-1": 691, "frequencies_at_zone_boundary_cm-1": {"q = (1/2, 1/2, 0)": [9, 68, 78, 93, 98, 116, 123, 125, 142, 146, 154, 158, 163, 175, 197, 201, 204, 209, 214, 216, 224, 229, 240, 254, 259, 284, 314, 317, 323, 328, 361, 452, 454, 479, 528, 537, 541, 559, 563, 596, 617, 655], "q = (1/2, 1/2, 1/2)": [59, 81, 89, 94, 94, 115, 124, 134, 135, 138, 153, 154, 168, 172, 194, 196, 209, 212, 221, 224, 233, 238, 242, 253, 264, 269, 298, 305, 343, 351, 381, 385, 457, 473, 524, 535, 548, 550, 600, 606, 629, 634], "q = (0, 0, 1/2)": [59, 59, 74, 74, 89, 89, 117, 117, 132, 132, 140, 140, 168, 168, 196, 196, 212, 212, 234, 234, 251, 251, 255, 255, 272, 272, 289, 289, 333, 333, 392, 392, 487, 487, 505, 505, 545, 545, 593, 593, 644, 644], "q = (1, 0, 0)": [60, 64, 68, 92, 94, 105, 124, 129, 142, 147, 157, 158, 165, 173, 187, 196, 206, 212, 216, 221, 226, 235, 235, 235, 248, 264, 302, 308, 318, 325, 398, 456, 492, 500, 516, 535, 536, 556, 575, 585, 589, 625], "q = (1, 0, 1/2)": [78, 78, 85, 85, 107, 107, 131, 131, 149, 149, 163, 163, 166, 166, 195, 195, 204, 204, 216, 216, 224, 224, 231, 231, 265, 265, 294, 294, 360, 360, 388, 388, 505, 505, 506, 506, 544, 544, 589, 589, 628, 628]}, "dispersion_cm-1": {"(ζ, 0, 0)": {"ζ = 0": [0, 0, 0, 42, 56, 85, 102, 129, 144, 151, 155, 158, 169, 179, 181, 182, 212, 220, 232, 233, 235, 237, 252, 257, 265, 270, 285, 308, 311, 330, 361, 454, 481, 491, 500, 509, 534, 556, 580, 592, 626, 691], "ζ = 1/2*": [40, 42, 48, 86, 91, 99, 105, 129, 150, 154, 155, 156, 166, 171, 176, 188, 204, 204, 224, 236, 237, 239, 246, 248, 252, 257, 308, 315, 320, 326, 364, 455, 492, 498, 500, 512, 546, 556, 570, 588, 619, 656], "ζ = 1": [60, 64, 68, 92, 94, 105, 124, 129, 142, 147, 157, 158, 165, 173, 187, 196, 206, 212, 216, 221, 226, 235, 235, 235, 248, 264, 302, 308, 318, 325, 398, 456, 492, 500, 516, 535, 536, 556, 575, 585, 589, 625]}, "(0, ζ, 0)": {"ζ = 0": [0, 0, 0, 42, 56, 85, 102, 129, 144, 151, 155, 158, 179, 180, 181, 209, 212, 232, 233, 235, 237, 237, 245, 257, 260, 265, 291, 308, 311, 330, 360, 454, 481, 491, 498, 534, 556, 563, 574, 580, 626, 634], "ζ = 1/2*": [53, 68, 73, 88, 89, 98, 124, 135, 137, 149, 154, 160, 167, 173, 195, 201, 206, 210, 225, 231, 233, 235, 242, 251, 252, 254, 292, 317, 322, 330, 383, 451, 455, 479, 532, 540, 559, 559, 573, 590, 622, 624], "ζ = 1": [60, 64, 68, 92, 94, 105, 124, 129, 142, 147, 157, 158, 165, 173, 187, 196, 206, 212, 216, 221, 226, 235, 235, 235, 248, 264, 302, 308, 318, 325, 398, 456, 492, 500, 516, 535, 536, 556, 575, 585, 589, 625]}, "(0, 0, ζ)": {"ζ = 0": [0, 0, 0, 42, 56, 85, 115, 144, 150, 151, 155, 158, 169, 179, 181, 182, 212, 220, 232, 233, 235, 240, 252, 256, 257, 265, 285, 311, 330, 340, 361, 454, 481, 491, 502, 509, 534, 562, 580, 592, 626, 650], "ζ = 1/4*": [33, 49, 52, 70, 74, 83, 103, 128, 137, 146, 148, 160, 167, 173, 187, 195, 208, 221, 224, 238, 240, 248, 254, 259, 260, 265, 291, 303, 325, 347, 362, 433, 483, 490, 503, 507, 538, 554, 587, 593, 633, 649], "ζ = 1/2": [59, 59, 74, 74, 89, 89, 117, 117, 132, 132, 140, 140, 168, 168, 196, 196, 212, 212, 234, 234, 251, 251, 255, 255, 272, 272, 289, 289, 333, 333, 392, 392, 487, 487, 505, 505, 545, 545, 593, 593, 644, 644]}}, "density_of_states": {"bin_width_cm-1": 40, "percent_of_modes": [1, 6, 10, 12, 10, 15, 9, 5, 5, 2, 1, 4, 4, 7, 4, 5, 1, 0]}, "mean_frequency_cm-1": 286, "mean_frequency_by_element_cm-1": {"Mn": 193, "Cr": 347, "F": 292}, "debye_temperature_of_the_mean_frequency_K": 549, "widest_gap_cm-1": 0, "zero_point_energy_meV_per_atom": 53.2, "vibrational_free_energy_meV_per_atom": {"50 K": 53, "100 K": 51, "200 K": 38, "298 K": 17, "600 K": -85, "1000 K": -278}, "vibrational_entropy_J_per_K_mol_atoms": {"50 K": 1.9, "100 K": 6.8, "200 K": 16.6, "298 K": 24.2, "600 K": 40.0, "1000 K": 52.3}, "isochoric_heat_capacity_J_per_K_mol_atoms": {"50 K": 4.1, "100 K": 10.4, "200 K": 17.5, "298 K": 20.7, "600 K": 23.7, "1000 K": 24.5}, "isochoric_specific_heat_at_298_K_J_per_g_K": 0.719, "mean_on_site_force_constant_N_per_m": {"Mn": 151, "Cr": 459, "F": 131}, "rms_displacement_along_one_axis_at_298_K_Å": null, "rms_displacement_along_one_axis_at_0_K_Å": null, "rms_displacement_by_axis_at_298_K_Å": null}, "structure": {"cell": {"a": 8.627, "b": 6.291, "c": 7.382, "beta": 115.37}, "sites": [["Mn", "4e", 0, 0.4632, 0.25], ["Cr", "4a", 0, 0, 0], ["F", "4e", 0, 0.0905, 0.25], ["F", "8f", 0.0193, 0.2989, 0.9673], ["F", "8f", 0.2406, 0.0339, 0.628]], "relaxed_in": "r²SCAN+U (U = 1.7 eV on Mn and 1 eV on Cr)", "starting_structure": "a measured one from the Crystallography Open Database"}, "ground_state": {"method": "r²SCAN+U", "program": "dft", "energy_above_hull_meV_per_atom": 15, "magnetic_order": "ferromagnetic", "kind_of_order_is_decided_in_this_method": false}, "notes_on_the_results": {"notes": ["The mode of 9 cm⁻¹ at q = (1/2, 1/2, 0) is within the calculation's noise of zero, and so might be imaginary.", "The zone's boundary is listed only where a wave doubles the cell. The softest mode there has 99% of its kinetic energy on F. F moves furthest.", "The spectrum has no gap wider than 6 cm⁻¹.", "A mode at Γ or on the zone's boundary is too soft, beside the calculation's noise, to be sure of its frequency or that it's real, so the displacements are unsettled and may be far off, and the sums at 50 to 200 K are less sure than the rest.", "The forces are those of its calculated ferromagnetic order at 0 K.", "The remaining notes are on the crystal's structure and ground state.", "The magnetic order is undecided, since the lowest states are too close to rank with confidence.", "The gap depends on the order: in r²SCAN+U and on the same k-points, another state, with opposed spins and no net moment, has a gap that is 0.49 eV wider."]}, "run_times": {"this_property": ["r²SCAN+U single point, 108 runs (spin-polarised): from 13 s (14 atoms, 144 k-points) to 66 s (28 atoms, 72 k-points) on 16 vCPUs (AMD EPYC), summing to 73 min.", "PBEsol+U single point (14 atoms, 63 k-points, spin-polarised): 13 s on 4 vCPUs (AMD EPYC).", "PBEsol+U single point (14 atoms, 245 k-points, spin-polarised): 15 s on 16 vCPUs (AMD EPYC).", "PBEsol+U relaxation (14 atoms, 63 k-points, spin-polarised, 5 steps): 10 s on 16 vCPUs (AMD EPYC).", "PBEsol+U single point with band energies, 2 runs (14 atoms, 245 k-points, spin-polarised): 16 s (bands at 122 k-points) and 18 s (bands at 51 k-points) on 16 vCPUs (AMD EPYC).", "PBEsol+U DFPT permittivity and Born charges with their ground state (14 atoms, 98 k-points, 128-point k-mesh for the field's response in a reduced basis, spin-polarised): 2.7 min on 16 vCPUs (AMD EPYC).", "phonopy, phonon spectrum and thermal properties from given force constants (14 atoms): 11 s on 4 vCPUs (Intel Xeon).", "phonopy, phonon density of states from given force constants (14 atoms): 5 s on 4 vCPUs (Intel Xeon).", "phonopy, phonon dispersion from given force constants (14 atoms): 2 s on 4 vCPUs (Intel Xeon).", "Together these used 21 vCPU-hours."]}}